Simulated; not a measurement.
{"formula": "YAu2Ga3", "space_group": "C2/m", "property": "optical response and colour of a metal", "method": {"name": "r²SCAN", "program": "dft", "known_error": "In our tests on 21 metals, its reflectance near 633 nm missed the measured one by 4 percentage points in the median, but by 19 to 28 in copper, TiN and AuAl₂, and in an earlier test by 38 in VN."}, "notes": ["The spectrum is that of independent particles, without local fields or spin–orbit coupling. The free electrons' damping isn't calculated, but taken as 0.1 eV. The transitions between bands are smeared by 0.1 eV, and their lifetimes, which would smooth peaks and dips, are left out.", "A reflectance is a flat surface's at normal incidence, and the colour is that of its mirror reflection in daylight. They and ε are means over polarisations. The film is free-standing and has that mean ε, and the sunlight is AM1.5G. The sphere is far smaller than the wavelength, and a value for a range is a mean over photon energy.", "r²SCAN puts the filled d bands of Au too high, so any transitions from them begin too low, in a true metal by some tenths of an eV.", "The lowest plasmon is taken as the first energy at which ε₁ rises through zero with an ε₂ under 2, or under 5 if that zero is sharp. The strongest peak of energy loss can lie far higher. Over 8 eV ε₁ often grazes zero, so the plasmon can be many eV wide, and another zero could have counted. Its energy hasn't been tested against measurement."], "structure": {"cell": {"a": 16.445, "b": 4.29, "c": 7.192, "beta": 115.03}, "sites": [["Y", "4i", 0.1253, 0, 0.154], ["Au", "4i", 0.2208, 0, 0.7135], ["Au", "4i", 0.4978, 0, 0.1927], ["Ga", "4i", 0.0501, 0, 0.679], ["Ga", "4i", 0.3244, 0, 0.1153], ["Ga", "4i", 0.3343, 0, 0.5185]], "relaxed_in": "r²SCAN", "starting_structure": "a calculated one from the Alexandria database"}, "values": {"unscreened_plasma_energy_of_free_electrons_eV": 4.43, "least_unscreened_plasma_energy_over_polarisations_eV": 3.26, "polarisation_of_plasmon_and_onset": "in the direction in which the crystal conducts best", "lowest_plasmon_eV": 13.54, "interband_onset_eV": null, "reflectance_percent": {"450 nm": 60, "550 nm": 59, "633 nm": 59, "650 nm": 59}, "permittivity_at_633_nm": {"ε1": -1.1, "ε2": 26}, "interband_ε2": {"0.5 eV": 77, "0.75 eV": 46, "1 eV": 36, "1.25 eV": 30, "1.5 eV": 27, "2 eV": 26, "3 eV": 15, "5 eV": 5.7}, "plasmonic_quality_−ε1/ε2_at_633_nm": 0.04, "colour_CIELAB": {"L*": 81, "a*": 0, "b*": -1, "C*": 1}, "sunlight_absorbed_by_an_opaque_piece_percent": 37, "daylight_through_a_10_nm_film_percent": 18, "width_of_hyperbolic_range_eV": 0.0, "absorption_of_a_small_sphere_in_water_um2_per_um3": {"400 to 700 nm": 13, "700 to 1350 nm": 4.7}, "mean_interband_ε2_from_800_to_2500_nm": 39}, "ground_state": {"method": "r²SCAN", "program": "dft", "energy_above_hull_meV_per_atom": 40, "magnetic_order": "none"}, "notes_on_the_results": {"notes": ["The free electrons' plasma energy is 4.43 eV (5.6 along b, 4.1 at 19° from a and 3.3 at 45° from c). The plasmon is given for light polarised in the direction in which the crystal conducts best. With the transitions between bands, the lowest plasmon lies at 13.54 eV, where that polarisation's ε₁ rises through zero and ε₂, with the free electrons' part, is 0.89.", "For light polarised in the direction in which the crystal conducts best, the ε₂ of the transitions between bands is already over 1 at 0.3 eV, the lowest energy that is looked at, so no onset is given. A clear window, in which it stays under 1 just above the plasmon, is looked for only where the plasmon lies under 5 eV.", "At 633 nm, by axis, ε is −3.5 + 27i at 28° from a, −3.0 + 20i along b and 3.4 + 32i at 53° from c. Depending on the polarisation, the reflectance runs from 57 to 61%, a contrast of 4 points.", "The absorption of a small sphere of it in water has no strong, clear peak between 0.5 and 5 eV, but rises to 91 μm² per μm³ by 5 eV. The sphere's plasmon needs ε₁ near −3.5 and a small ε₂.", "From 0.69 eV to 2.12 eV, ε₁ is negative for one polarisation and positive for another. But to count as hyperbolic it has to be larger in size than ε₂ in both, and no such range is 0.05 eV wide. Within that stretch it comes nearest at 1.60 eV, where ε is −8.7 + 20i along b and 9.4 + 30i perpendicular to the ab plane."]}, "run_times": {"this_property": ["r²SCAN single point with independent-particle optics (12 atoms, 240 k-points, 60-point k-mesh for the optics, 167 bands, k·p interpolation between the k-points): 33 s on 16 vCPUs (AMD EPYC)."]}}